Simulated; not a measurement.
{"formula": "Sc3Fe2Si4", "space_group": "C2/m", "property": "plasma frequency and Fermi velocity", "method": {"name": "r²SCAN", "program": "The DFT code and BoltzTraP2 26.3.1", "known_error": "In our tests on 28 metals, its plasma frequencies missed the measured ones by 13% in the median and were mostly too high, most of all in the magnets Fe and FeSn, at 1.7 and 2.6 times the measured."}, "notes": ["BoltzTraP2 interpolated the bands from 3151 irreducible k-points. The sums over the Fermi surface are at 300 K, without spin–orbit coupling. The plasma frequency is Drude's, unscreened. All electrons are taken to have one mean free path λ, which isn't calculated. Correlations that make electrons heavier are left out.", "These are the figures of the magnetic order that is given, and can change much with that order.", "The remaining notes are on the crystal's structure and ground state.", "r²SCAN puts the magnetic metals Cr, Fe and Co too low in energy beside many of their compounds, so one that has been made can seem unstable, most of all where that element is among its competing phases.", "r²SCAN can give a metal moments that are too large, or that the real one lacks, and can choose the wrong order."], "caution": "The crystal's structure or ground state is in some doubt; see the notes after the results.", "values": {"plasma_frequency_eV": 1.6, "rms_fermi_velocity_1e5_m_per_s": 1.95, "resistivity_times_mean_free_path_1e-16_ohm_m2": 41.1, "lowest_plasma_frequency_eV": 1.27, "highest_plasma_frequency_eV": 1.92, "resistivity_times_mean_free_path_along_best_axis_1e-16_ohm_m2": 31.0, "resistivity_times_mean_free_path_along_worst_axis_1e-16_ohm_m2": 58.8}, "structure": {"cell": {"a": 9.889, "b": 3.973, "c": 7.594, "beta": 108.58}, "sites": [["Sc", "2a", 0, 0, 0], ["Sc", "4i", 0.3733, 0, 0.3092], ["Fe", "4i", 0.3201, 0, 0.6471], ["Si", "4i", 0.0948, 0, 0.4118], ["Si", "4i", 0.2816, 0, 0.9258]], "relaxed_in": "r²SCAN", "starting_structure": "a calculated one from the Alexandria database"}, "ground_state": {"method": "r²SCAN", "program": "dft", "energy_above_hull_meV_per_atom": 50, "magnetic_order": "antiferromagnetic"}, "notes_on_the_results": {"notes": ["The plasma frequency is 1.92 eV along b, 1.54 at 15° from a and 1.27 at 15° from the normal to the ab plane, with a root mean square of 1.60. On their own k-mesh, these sums have 0.41 states per eV and atom at the Fermi level.", "The resistivity times λ is 31.0 × 10⁻¹⁶ Ω m² along b, 42.0 at 18° from a and 58.8 at 18° from the normal to the ab plane, with a harmonic mean of 41.1.", "The remaining notes are on the crystal's structure and ground state.", "In its magnetic order, a distortion shifts atoms by up to 0.02 Å, which is averaged out in the structure that is given."]}, "run_times": {"this_property": ["r²SCAN single point with band energies, 13 runs (18 atoms, 400 k-points, spin-polarised): from 2.6 min (bands at 136 k-points) to 3.4 min (bands at 320 k-points) on 16 vCPUs (AMD EPYC), summing to 39 min.", "BoltzTraP2, band interpolation and Boltzmann transport, 4 runs (18 atoms): from 3 s (16 bands, 136 irreducible k-points) to 45 s (18 bands, 3,151 irreducible k-points) on 4 vCPUs (AMD EPYC), summing to 57 s.", "Together these used 10 vCPU-hours."]}}